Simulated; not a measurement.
{"formula": "CoRh4Pt", "space_group": "P4/mmm", "property": "relaxed structure and formation energy", "method": {"name": "r²SCAN", "program": "dft", "known_error": "On magnetic metals in our tests, it missed measured formation enthalpies by 0.08 eV per atom and volumes by 2% on average. Its competing phases and elements may have used any of our builds. Put on one zero, their energies agreed within 0.13 meV per atom in nine of ten, but about one magnetic run in fifty ended in another state."}, "notes": ["A learned potential took the relaxation's first steps, and DFT finished it. No distortion of lower symmetry was looked for, except any that an order of spins or orbitals brings, so the crystal may be unstable against one.", "The values with spin–orbit coupling rest on a further run, with no atom moved and the spins started along c. All the others leave it out.", "The hull is built from a list of measured and predicted phases of these elements, in the same method. Most of those were relaxed by a learned potential and then loosely by DFT, which in a few left the potential's cell as it was.", "In our tests the cohesive energies of 22 transition metals missed by 0.4 eV per atom on average, and a compound carries its elements' errors in proportion.", "The states at the Fermi level are averaged over about 0.1 eV.", "A label such as Rh1 counts that element's sites, in the structure's order.", "The formation energy is relative to ferromagnetic fcc Co (lower in r²SCAN than its usual form), fcc Rh and fcc Pt.", "Our list of phases has no other structure of this formula, so none was compared.", "r²SCAN puts the magnetic metals Cr, Fe and Co too low in energy beside many of their compounds, so one that has been made can seem unstable, most of all where that element is among its competing phases. In our tests, the formation energies of CoSb, Co₂P, Zr₂Co, HfCo₂, FeGe, FeSi and Cr₃Si lay about 0.1 to 0.2 eV per atom above measured ones, but those of Pt's alloys with Cr or Fe (CrPt₃, FePt, FePt₃ and Fe₃Pt) lay about as far below.", "r²SCAN can give a metal moments that are too large, or that the real one lacks, and can choose the wrong order."], "caution": "Some of these results are doubtful; see the notes after them.", "structure": {"cell": {"a": 2.698, "c": 11.236}, "sites": [["Co", "1a", 0, 0, 0], ["Rh", "2g", 0, 0, 0.3242], ["Rh", "2h", 0.5, 0.5, 0.1555], ["Pt", "1d", 0.5, 0.5, 0.5]], "relaxed_in": "r²SCAN", "before_relaxation": {"source": "a calculated one from the Alexandria database", "space_group": "P4/mmm", "cell": {"a": 2.717, "c": 11.32}, "sites": [["Co", "1a", 0, 0, 0], ["Rh", "2g", 0, 0, 0.323], ["Rh", "2h", 0.5, 0.5, 0.1541], ["Pt", "1d", 0.5, 0.5, 0.5]]}}, "values": {"formation_energy_eV_per_atom": 0.015, "energy_above_hull_meV_per_atom": 61, "cohesive_energy_eV_per_atom": 5.35, "band_gap_eV": 0.0, "states_at_fermi_level_per_eV_per_atom": 1.41, "unenhanced_sommerfeld_coefficient_mJ_per_K2_per_mol_of_atoms": 3.33, "density_g_per_cm3": 13.51, "volume_Å3_per_atom": 13.64, "magnetic_order": "ferromagnetic", "kind_of_order_is_decided_in_this_method": false, "net_moment_μB_per_formula_unit": 3.79, "formation_energy_with_spin_orbit_eV_per_atom": 0.013, "band_gap_with_spin_orbit_eV": 0.0, "states_at_fermi_level_with_spin_orbit_per_eV_per_atom": 1.37, "dimensions_of_bonding": 3, "is_polar": false, "nearest_neighbours_Å": {"Co–Rh": 2.59, "Rh–Rh": 2.69, "Pt–Pt": 2.7}, "neighbours": {"Co": "8 Rh at 2.59 Å and 4 Co at 2.70 Å [cuboctahedron]", "Rh1": "8 Rh (4 at 2.69 and 4 at 2.70 Å) and 4 Pt at 2.75 Å [cuboctahedron]", "Rh2": "4 Co at 2.59 Å and 8 Rh (4 at 2.69 and 4 at 2.70 Å) [cuboctahedron]", "Pt": "4 Pt at 2.70 Å and 8 Rh at 2.75 Å [cuboctahedron]"}, "lowest_mixture_of_other_formulas": [{"formula": "Rh", "share_of_atoms": 0.667}, {"formula": "CoPt2", "space_group": "I4/mmm", "share_of_atoms": 0.2, "formation_energy_eV_per_atom": -0.152, "structure_is_from": "Alexandria"}, {"formula": "Co3Pt", "space_group": "P6_3/mmc", "share_of_atoms": 0.133, "formation_energy_eV_per_atom": -0.117, "structure_is_from": "the Materials Project"}], "energy_above_that_mixture_meV_per_atom": 61}, "notes_on_the_results": {"notes": ["The magnetic order is undecided, since the lowest states are too close to rank with confidence."]}, "run_times": {"relaxation_and_ground_state": ["The learned potential PET-OMat, first guess at the structure, which DFT may not use (6 atoms): 7 s on 4 vCPUs (Intel Xeon).", "r²SCAN single point, 11 runs: from 8 s (6 atoms, 100 k-points, spin-polarised) to 29 s (12 atoms, 288 k-points, spin-polarised, light settings) on 4 vCPUs (AMD EPYC), summing to 3.5 min.", "r²SCAN single point, 9 runs (spin-polarised): from 12 s (12 atoms, 288 k-points, light settings) to 93 s (24 atoms, 324 k-points) on 16 vCPUs (AMD EPYC), summing to 5.2 min.", "r²SCAN relaxation, 2 runs (spin-polarised, 5 steps): 11 s (6 atoms, 484 k-points) and 18 s (12 atoms, 256 k-points) on 16 vCPUs (AMD EPYC).", "r²SCAN single point with band energies (6 atoms, 1,296 k-points, bands at 241 k-points, spin-polarised): 26 s on 16 vCPUs (AMD EPYC).", "r²SCAN single point with density of states (6 atoms, 363 k-points, 2,904-point k-mesh for the density of states, spin-polarised): 14 s on 16 vCPUs (AMD EPYC).", "r²SCAN+SOC single point with density of states (6 atoms, 363 k-points, 2,904-point k-mesh for the density of states): 30 s on 16 vCPUs (AMD EPYC).", "Together these used 2.1 vCPU-hours."]}}